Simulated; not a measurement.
{"formula": "CuWO4", "space_group": "P-1", "property": "band gap and magnetic moments under pressure", "method": {"name": "r²SCAN, from cells of slightly less and more volume with the shape and atoms relaxed, at 0 K", "program": "dft", "known_error": "In our tests of r²SCAN on nine mostly stiff crystals without moments, the gap's dE/d ln V was on average 1.0 eV from the measured one and its dE/dP 7 meV per GPa, though a soft crystal's error per GPa can be many times that, and those tests say nothing of a magnet's slopes."}, "notes": ["The slopes leave out spin–orbit coupling, which can change them.", "The remaining notes are on the crystal's structure and ground state.", "r²SCAN can choose the wrong magnetic order, or give one to a crystal that really has none."], "caution": "The crystal's structure or ground state is in some doubt; see the notes after the results.", "structure": {"cell": {"a": 4.721, "b": 4.873, "c": 5.872, "alpha": 87.89, "beta": 82.12, "gamma": 87.03}, "sites": [["Cu", "2i", 0.0066, 0.2471, 0.3448], ["W", "2i", 0.4779, 0.2551, 0.8278], ["O", "2i", 0.2348, 0.9038, 0.3806], ["O", "2i", 0.249, 0.4298, 0.6492], ["O", "2i", 0.2836, 0.9482, 0.9104], ["O", "2i", 0.2852, 0.4295, 0.1202]], "relaxed_in": "r²SCAN", "starting_structure": "a measured one from the Crystallography Open Database"}, "values": {"gap_slope_with_pressure_meV_per_GPa": -59.5, "gap_slope_with_log_volume_eV": 5.23, "least_direct_gap_slope_with_log_volume_eV": 4.79, "log_moment_slope_with_log_volume": 0.17, "hydrostatic_bulk_modulus_GPa": 87.9}, "measured": ["The measured bulk modulus is 139 ± 6 GPa, with a pressure derivative of 4, by x-ray diffraction under pressure, on a powder (Ruiz-Fuertes et al., arXiv:1005.0262, 2010).", "Crystals usually soften as they warm, so a modulus that is measured at room temperature tends to lie below the true one at 0 K.", "Measured: bulk modulus 139 GPa (triclinic cuproscheelite, high-pressure powder x-ray diffraction).", "Measured: bulk modulus 139 GPa."], "ground_state": {"method": "r²SCAN", "program": "dft", "energy_above_hull_meV_per_atom": 4, "band_gap_eV": 1.27, "band_gap_with_spin_orbit_eV": 1.25, "magnetic_order": "antiferromagnetic"}, "notes_on_the_results": {"notes": ["With 2% less and more volume (steps of 0.02 in ln V), and the shape and atoms relaxed, in the same magnetic order, the pressure changes by +1.98 and −1.54 GPa, which is a bulk modulus of 87.9 GPa. Each 1% of volume changes a by 0.53%, b by 0.16% and c by 0.46%, and the angles too.", "The r²SCAN gap changes by −122 meV when squeezed and by +87 meV when stretched, so dE/d ln V is 5.23 eV and dE/dP is −59.5 meV per GPa.", "The least direct gap changes by −108 meV when squeezed and by +84 meV when stretched, so its dE/d ln V is 4.79 eV and its dE/dP is −54.4 meV per GPa.", "The integral of the spin density's size, which is 0.17 μB per atom, changes by −0.34% when squeezed and by +0.36% when stretched, so d ln m/d ln V is 0.17.", "The remaining notes are on the crystal's structure and ground state.", "Without a U, the gap in r²SCAN of a compound with moments on an open d shell can be several times too narrow."]}, "run_times": {"this_property": ["r²SCAN relaxation in a fixed cell, 11 runs (24 atoms, 150 k-points, spin-polarised): from 62 s (4 steps) to 4.0 min (8 steps) on 16 vCPUs, summing to 26 min.", "r²SCAN single point with band energies, 3 runs (24 atoms, 150 k-points, bands at 63 k-points, spin-polarised): 24 to 65 s each on 16 vCPUs, summing to 2.5 min.", "Together these used 7.6 vCPU-hours."]}}